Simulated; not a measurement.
{"formula": "AlN", "space_group": "P6_3mc", "property": "a dopant's or impurity's charge states, levels and formation energy", "of": {"defect": "P on Al's site"}, "series": ["Guests on Al's site in AlN (P6_3mc)", "P on Al's site in different crystals"], "results": {"r²SCAN": {"method": {"name": "r²SCAN supercell at one k-point, searched from several starting structures in PBEsol, corrected for its size, and set against HSE06's band edges, with the energies of the states that are stable or nearly so from a larger supercell of 156 atoms", "program": "VASP 6.6.1 for the supercells and the alignment of the band edges, and our DFT code for the host's permittivities, gap in HSE06 and competing phases, with our own scripts for the search, the relaxations and the size correction", "known_error": "As it's run here, against 16 measured levels of s and p elements on a site (12 in Si or Ge), this method was 0.09 eV off on average, or 7% of the gap (34% at worst), where guessing mid-gap is 31% off. That passed our mark. It gave no value for 2 more. The tests of the method as it's run here weren't blind: the calculation, and our rules for which values count, were refined after results on those cases had been seen, though nothing was fitted to them. Formation energies were checked only for 8 interstitial 3d metals in Si, and were 0.43 eV (16%) from measured ones on average, and mostly too low.", "formation_energies": "They are VASP's, all shifted by under 0.01 eV, which is our DFT code's difference from it on single points at a charge of +2, each with its own elements. That is because VASP's PAW files here are lighter."}, "values": {"host_band_gap_in_HSE06_eV": 5.6, "stable_charges": [2, 0, -2], "transition_levels": [{"charges": "+2/0", "above_valence_band_eV": 4.06, "below_conduction_band_eV": 1.54}, {"charges": "0/-2", "above_valence_band_eV": 4.77, "below_conduction_band_eV": 0.82}], "formation_energy_with_fermi_level_at_valence_band_top_eV": {"+2": -4.35, "+1": 0.4, "0": 3.77, "-1": 8.65, "-2": 13.32, "-3": 18.95, "-4": 24.54}, "formation_energy_with_fermi_level_in_mid_gap_eV": 1.25, "growth_for_these_energies": {"favours_the_defect": "most", "chemical_potentials_from_elements_at_0_K_eV": {"P": 0.0, "Al": -2.23}, "in_equilibrium_with": ["N₂ gas at 1000 K and 1 bar", "elemental P"]}, "capture_of_a_carrier": {"charge_before": -2, "captures": "hole", "zero_phonon_line_eV": 4.67, "relaxation_energy_eV": 0.85, "mean_phonon_energy_meV": 70, "huang_rhys_factor": 12.1, "classical_barrier_to_nonradiative_capture_eV": 4.31, "emission_peak_if_radiative_eV": 3.82, "emission_width_at_300_K_eV": 0.61}}, "bader_charges": {"method": "Bader's partition of r²SCAN's density in our DFT code, on VASP's structures and spins, in units of e. They are usually much smaller than formal charges.", "by_the_cell's_charge": {"+2": {"guest": 3.47, "atom_that_it_replaces": 2.5, "nearest_neighbours": [{"element": "N", "count": 4, "mean_charge": -2.36, "in_the_perfect_crystal": -2.5}]}, "0": {"guest": 1.93, "atom_that_it_replaces": 2.5, "nearest_neighbours": [{"element": "N", "count": 3, "mean_charge": -2.33, "in_the_perfect_crystal": -2.5}]}, "−2": {"guest": 0.42, "atom_that_it_replaces": 2.5, "nearest_neighbours": [{"element": "N", "count": 2, "mean_charge": -2.32, "in_the_perfect_crystal": -2.5}]}}}, "second_code": {"method": "Our DFT code repeated the stable states in r²SCAN as single points on VASP's structures and spins, with its own PAW files and its own energies of the elements. It then searched each for a lower electronic state, with the spin free and the atoms held. The structures, the band edges, any change in a larger supercell and any hydrogen-like estimate are taken from the first calculation, so those aren't checked.", "levels_above_valence_band": {"(+2/0)": {"VASP_eV": 4.06, "dft_eV": 4.05, "difference_as_percent_of_the_gap": -0.1}, "(0/−2)": {"VASP_eV": 4.77, "dft_eV": 4.76, "difference_as_percent_of_the_gap": -0.3}}, "formation_energy_from_the_elements_in_mid_gap": {"VASP_eV": 3.47, "dft_eV": 3.47, "difference_as_percent": 0.1}, "search_by_charge": {"+2": "It found no state more than 0.05 eV lower.", "0": "It found no state more than 0.05 eV lower.", "−2": "It found no state more than 0.05 eV lower."}}, "g0w0": {"method": "Our DFT code ran G₀W₀ from r²SCAN, without spin–orbit coupling, on the host's own cell, with a k-mesh of 5×5×3, and on the defect's closed shells, with the supercell's 64 sites and one k-point. A closed shell's quasiparticle gives the level with the atoms held, and our own code corrects that for the cell's size, taking its charge as a point. VASP's energy of the relaxation that follows is added where an electron leaves, and subtracted where one arrives. A level that takes several electrons at once is the mean of its steps. These levels weren't converged in the cell's size or checked against measurements, and a d or f level can depend strongly on the functional from which G₀W₀ starts.", "host's_gap_eV": 6.4, "levels": {"(0/−2)": {"r²SCAN's_level_as_percent_of_HSE06's_gap": 85, "G₀W₀'s_level_above_its_valence_band_eV": 5.14, "as_percent_of_its_gap": 80, "steps": [{"from_charge": 0, "to_charge": -1, "G₀W₀'s_level_with_the_atoms_held_eV": 6.84, "r²SCAN's_relaxation_energy_eV": 1.43, "change_in_a_larger_supercell_eV": -0.04}, {"from_charge": -2, "to_charge": -1, "G₀W₀'s_level_with_the_atoms_held_eV": 4.04, "r²SCAN's_relaxation_energy_eV": 0.85, "change_in_a_larger_supercell_eV": 0.03}]}}}}, "HSE06": {"method": {"name": "HSE06 supercell at one k-point, with the atoms relaxed from where r²SCAN left them after a search in PBEsol, and corrected for its size, with r²SCAN's changes of energy in a larger supercell of 156 atoms", "program": "Our DFT code, after the semilocal runs in VASP 6.6.1, with our own scripts for the search, the relaxations and the size correction", "known_error": "As it's run here, against 18 measured levels of s and p elements on a site (13 in Si or Ge), this method was 0.08 eV off on average, or 9% of the gap (36% at worst), and mostly too high, where guessing mid-gap is 32% off. That passed our mark. The tests of the method as it's run here weren't blind: the calculation, and our rules for which values count, were refined after results on those cases had been seen, though nothing was fitted to them."}, "values": {"host_band_gap_eV": 5.6, "stable_charges": [2, 0, -2, -4], "transition_levels": [{"charges": "+2/0", "above_valence_band_eV": 4.0, "below_conduction_band_eV": 1.6}, {"charges": "0/-2", "above_valence_band_eV": 4.71, "below_conduction_band_eV": 0.89}, {"charges": "-2/-4", "above_valence_band_eV": 5.53, "below_conduction_band_eV": 0.07}]}}, "DD-RSH-CAM": {"method": {"name": "DD-RSH-CAM supercell at one k-point, with the atoms relaxed from where r²SCAN left them after a search in PBEsol, and corrected for its size, with r²SCAN's changes of energy in a larger supercell of 156 atoms", "program": "Our DFT code, after the semilocal runs in VASP 6.6.1, with our own scripts for the search, the relaxations and the size correction", "known_error": "As it's run here, against 16 measured levels of s and p elements on a site (13 in Si or Ge), this method was 0.10 eV off on average, or 10% of the gap (42% at worst), and mostly too high, where guessing mid-gap is 31% off. That passed our mark. It gave no value for 2 more. The tests of the method as it's run here weren't blind: the calculation, and our rules for which values count, were refined after results on those cases had been seen, though nothing was fitted to them."}, "values": {"host_band_gap_eV": 6.4, "stable_charges": [2, 0, -2, -4], "further_charges_may_be_stable": true, "transition_levels": [{"charges": "+2/0", "above_valence_band_eV": 4.65, "below_conduction_band_eV": 1.75}, {"charges": "0/-2", "above_valence_band_eV": 5.33, "below_conduction_band_eV": 1.07}, {"charges": "-2/-4", "above_valence_band_eV": 6.14, "below_conduction_band_eV": 0.25}]}}}, "agreement": "The functionals r²SCAN, HSE06 and DD-RSH-CAM agree that this defect can turn positive (a donor level) or negative (an acceptor level), but not on its charges: in r²SCAN it is stable at a charge of +2, 0 and −2; in HSE06 and DD-RSH-CAM at +2, 0, −2 and −4. A level counts here however deep it is, and needn't dope the crystal. Further charges may be stable in DD-RSH-CAM. Of the levels that can be compared, (−2/−4) differs most: HSE06 and DD-RSH-CAM put it 99% and 96% of the way up their gaps, and differ by 3% of the gap. These results aren't independent: the hybrids start from r²SCAN's structures and spins, or from each other's, and try no other charge, and r²SCAN takes HSE06's band edges.", "formation_energy_from_the_elements_in_mid_gap": {"about": "The guest comes from its element at 0 K, and any atom that it replaces returns to its own, so no compound limits their chemical potentials. The Fermi level is in the middle of HSE06's gap, and each method has its own lowest charge there. The elements have r²SCAN's structures and magnetic orders in each method, but for weak moments and moves worth under 0.05 eV, and any change that r²SCAN found in a larger supercell is added in each. Unless it's noted otherwise, the r²SCAN and rev-vdW-DF2 values are VASP's, shifted by our DFT code's difference from it on single points in r²SCAN. The HSE06 value comes from the same code and supercells as its levels, with no dispersion forces. The rev-vdW-DF2 value comes from single points in VASP on r²SCAN's structures and spins, at each charge within 0.5 eV of the lowest in r²SCAN. HSE06's and rev-vdW-DF2's formation energies haven't been checked against measurements.", "r²SCAN": {"program": "VASP, shifted towards our DFT code", "charge": 2, "energy_eV": 3.47}, "HSE06": {"program": "our DFT code", "charge": 2, "energy_eV": 3.37, "by_charge_with_fermi_level_at_valence_band_top_eV": {"+2": -2.23, "0": 5.77, "−2": 15.19, "−4": 26.25}}, "rev-vdW-DF2": {"program": "VASP, shifted towards our DFT code", "charge": 2, "energy_eV": 3.47}, "agreement": {"on_the_sign": "they agree", "spread_eV": 0.1, "spread_as_percent_of_the_mean_size": 3}}, "explaining_quantities": {"about": "These are for the first supercell, and the charges that came out stable, except those whose energy is only an estimate. Each functional relaxes from the last one's structure, and stops once it's predicted to gain under 8 meV more (16 in r²SCAN, after its first step), so distances may be a few hundredths of an Å off its own minimum, or still the last one's. One k-point can split bonds that should be equal, by as much as 6% for a soft centre in a narrow gap, and so a splitting of that size doesn't show a real distortion. A guest's move off its site may be false too. Orbitals are Kohn–Sham ones at the supercell's one k-point, which misses the band edges, and count from that functional's own valence-band top with no correction for the cell's charge, so they aren't transition levels. The nearest atoms needn't all be bonded.", "host_band_edges_on_r²SCAN's_structure_with_the_mean_potentials_aligned": {"r²SCAN": {"valence_band_top_eV": 0.0, "conduction_band_bottom_eV": 4.91}, "HSE06": {"valence_band_top_eV": -0.65, "conduction_band_bottom_eV": 4.95}}, "host_static_permittivity_in_r²SCAN_principal_values": [7.8, 7.8, 9.2], "r²SCAN": {"moments_and_shares": "within VASP's atomic spheres", "nearest_atoms_of_the_replaced_atom_Å": {"N": [1.89, 1.89, 1.89, 1.9]}, "by_charge": {"+2": {"no_atom_moved_in_this_functional": true, "nearest_atoms_Å": {"N": [1.69, 1.69, 1.69, 1.7]}, "guest_off_its_site_Å": 0.01, "largest_move_of_a_host_atom_Å": 0.2, "the_cell's_moment_μB": 0, "highest_filled_orbital": {"eV": -0.26, "percent_on_the_guest": 0}, "lowest_empty_orbital": {"eV": 5.3, "percent_on_the_guest": 12}}, "0": {"nearest_atoms_Å": {"N": [1.77, 1.77, 1.77, 2.84]}, "guest_off_its_site_Å": 0.11, "largest_move_of_a_host_atom_Å": 0.83, "the_cell's_moment_μB": 0, "highest_filled_orbital": {"eV": 2.05, "percent_on_the_guest": 32}, "lowest_empty_orbital": {"eV": 5.29, "percent_on_the_guest": 20}}, "-2": {"nearest_atoms_Å": {"N": [1.84, 1.84], "Al": [2.51, 2.54]}, "guest_off_its_site_Å": 0.6, "largest_move_of_a_host_atom_Å": 0.81, "the_cell's_moment_μB": 0, "highest_filled_orbital": {"eV": 2.94, "percent_on_the_guest": 47}, "lowest_empty_orbital": {"eV": 5.42, "percent_on_the_guest": 14}}}}, "HSE06": {"moments_and_shares": "Hirshfeld's and Voronoi's, in our DFT code", "nearest_atoms_of_the_replaced_atom_Å": {"N": [1.89, 1.89, 1.89, 1.9]}, "by_charge": {"+2": {"nearest_atoms_Å": {"N": [1.69, 1.69, 1.69, 1.69]}, "guest_off_its_site_Å": 0.01, "largest_move_of_a_host_atom_Å": 0.21, "the_cell's_moment_μB": 0, "highest_filled_orbital": {"eV": -0.27, "percent_on_the_guest": 0}, "lowest_empty_orbital": {"eV": 6.09, "percent_on_the_guest": 5}}, "0": {"nearest_atoms_Å": {"N": [1.77, 1.77, 1.77, 2.82]}, "guest_off_its_site_Å": 0.08, "largest_move_of_a_host_atom_Å": 0.84, "the_cell's_moment_μB": 0, "highest_filled_orbital": {"eV": 2.04, "percent_on_the_guest": 32}, "lowest_empty_orbital": {"eV": 6.05, "percent_on_the_guest": 14}}, "-2": {"nearest_atoms_Å": {"N": [1.83, 1.83], "Al": [2.53, 2.56]}, "guest_off_its_site_Å": 0.58, "largest_move_of_a_host_atom_Å": 0.82, "the_cell's_moment_μB": 0, "highest_filled_orbital": {"eV": 3.07, "percent_on_the_guest": 43}, "lowest_empty_orbital": {"eV": 6.14, "percent_on_the_guest": 18}}, "-4": {"nearest_atoms_Å": {"N": [1.89, 2.43], "Al": [2.32, 2.44]}, "guest_off_its_site_Å": 0.81, "largest_move_of_a_host_atom_Å": 0.78, "the_cell's_moment_μB": 0, "highest_filled_orbital": {"eV": 3.13, "percent_on_the_guest": 40}, "lowest_empty_orbital": {"eV": 6.54, "percent_on_the_guest": 2}}}}, "DD-RSH-CAM": {"moments_and_shares": "Hirshfeld's and Voronoi's, in our DFT code", "nearest_atoms_of_the_replaced_atom_Å": {"N": [1.89, 1.89, 1.89, 1.9]}, "by_charge": {"+2": {"nearest_atoms_Å": {"N": [1.68, 1.68, 1.68, 1.69]}, "guest_off_its_site_Å": 0.01, "largest_move_of_a_host_atom_Å": 0.21, "the_cell's_moment_μB": 0, "highest_filled_orbital": {"eV": -0.28, "percent_on_the_guest": 0}, "lowest_empty_orbital": {"eV": 7.02, "percent_on_the_guest": 4}}, "0": {"nearest_atoms_Å": {"N": [1.76, 1.76, 1.76, 2.84]}, "guest_off_its_site_Å": 0.09, "largest_move_of_a_host_atom_Å": 0.85, "the_cell's_moment_μB": 0, "highest_filled_orbital": {"eV": 2.15, "percent_on_the_guest": 34}, "lowest_empty_orbital": {"eV": 7.01, "percent_on_the_guest": 11}}, "-2": {"nearest_atoms_Å": {"N": [1.82, 1.83], "Al": [2.53, 2.56]}, "guest_off_its_site_Å": 0.58, "largest_move_of_a_host_atom_Å": 0.82, "the_cell's_moment_μB": 0, "highest_filled_orbital": {"eV": 3.25, "percent_on_the_guest": 44}, "lowest_empty_orbital": {"eV": 7.12, "percent_on_the_guest": 15}}, "-4": {"nearest_atoms_Å": {"N": [1.88], "Al": [2.32, 2.43, 2.44]}, "guest_off_its_site_Å": 0.82, "largest_move_of_a_host_atom_Å": 0.79, "the_cell's_moment_μB": 0, "highest_filled_orbital": {"eV": 3.32, "percent_on_the_guest": 42}, "lowest_empty_orbital": {"eV": 7.45, "percent_on_the_guest": 2}}}}}, "structure": {"host": {"relaxed_in": "r²SCAN", "relaxed_by": "our DFT code", "cell": {"a": 3.107, "c": 4.979}, "sites": [["Al", "2b", "1/3", "2/3", 0], ["N", "2b", "1/3", "2/3", 0.3816]], "starting_structure": "a measured one from the Crystallography Open Database"}, "defect_in_r²SCAN": {"supercell_vectors_Å": [[7.768, 2.691, -4.979], [-1.554, 8.072, -4.979], [7.768, 2.691, 4.979]], "the_16_nearest_atoms_from_the_guest_by_charge_Å": {"+2": [["N", 0.0, 1.6, -0.55], ["N", -1.39, -0.8, -0.55], ["N", 1.39, -0.8, -0.55], ["N", 0.0, 0.0, 1.7], ["Al", -1.58, -0.92, 2.47], ["Al", 0.0, 1.83, 2.47], ["Al", 1.59, -0.92, 2.47], ["Al", 1.53, -0.88, -2.54], ["Al", -1.53, -0.89, -2.54], ["Al", 0.0, 1.77, -2.54], ["Al", -1.59, 2.68, 0.01], ["Al", -3.11, 0.04, 0.01], ["Al", 3.12, 0.04, 0.0], ["Al", 1.53, -2.72, 0.01], ["N", 0.0, 0.0, -3.12], ["Al", 1.59, 2.69, 0.01]], "0": [["N", -1.44, -0.83, -0.61], ["N", 1.44, -0.83, -0.6], ["N", 0.0, 1.67, -0.61], ["N", 0.01, 0.0, 2.84], ["Al", -1.52, -2.66, 0.1], ["Al", 1.54, 2.65, 0.1], ["Al", -1.55, 2.65, 0.1], ["Al", -3.07, 0.01, 0.1], ["Al", 1.54, -2.67, 0.1], ["Al", 3.08, 0.01, 0.1], ["Al", 1.53, -0.88, -2.54], ["Al", -1.53, -0.89, -2.55], ["Al", 0.0, 1.77, -2.55], ["N", 0.0, 0.0, -3.14], ["Al", -1.56, -0.9, 2.72], ["Al", 0.0, 1.8, 2.72]], "-2": [["N", -0.51, 1.53, -0.88], ["N", 1.1, -1.18, -0.88], ["Al", 1.05, 2.28, -0.09], ["Al", 2.53, -0.22, -0.09], ["N", -0.5, -0.28, 2.6], ["N", -2.38, -1.35, -0.91], ["Al", 1.08, -1.17, 2.48], ["Al", -0.49, 1.53, 2.48], ["Al", 1.01, -2.93, -0.15], ["Al", -2.06, 2.36, -0.15], ["N", 2.63, 1.54, -0.76], ["Al", 1.01, -1.17, -2.76], ["Al", -0.53, 1.48, -2.75], ["N", 1.04, 2.43, 1.82], ["N", 2.63, -0.29, 1.83], ["N", -0.54, -0.3, -3.34]]}}}, "notes": {"on all the methods": ["Charges from +2 to −4 were calculated, in a supercell of 64 atoms whose images lie 9.6 Å apart. There, at one mean-value k-point, away from Γ, VASP relaxed 106 defect structures with PBEsol, and then, with r²SCAN, the best at each charge that the defect held. A relaxation stops, often at its first step in the second functional, once it is predicted to gain under 4 meV more in the first or 8 meV in the second (16 after its first step), and that gain is counted. One that runs out of steps may have up to 50 meV left. The size correction (after Kumagai and Oba) uses a static permittivity of 7.8 to 9.2 by axis. Of the structures in PBEsol, 64 began from random distortions, at charges of +2, 0, −1, −2, −3 and −4. Where PBEsol left other forms near the best there, the lowest few were relaxed in r²SCAN too. Last, 15 in PBEsol began from the best structure of a nearby charge. That stage found no clearly lower state that is counted.", "Only the nearest neighbours are listed, so longer bonds may be left out.", "Every value leaves out spin–orbit coupling, which in r²SCAN hardly changes the host's gap.", "The host was relaxed with its symmetry kept. On a coarser k-mesh that both codes took, VASP's gap with the supercell's PAW files differs from our DFT code's in HSE06 by −0.013 eV (−0.2%), and in DD-RSH-CAM by −0.056 eV (−0.9%). The conduction-band bottom is set by our DFT code's gap, so depths below it from VASP's cells would change by as much against VASP's own.", "DD-RSH-CAM's share of exact exchange comes from the electronic permittivity in r²SCAN, and wasn't made self-consistent. Fitted to the screening in the random-phase approximation on r²SCAN's bands, its inverse range is 1.43 Å⁻¹.", "The search can still miss a lower structure. In 91 settled defects of a random sample, twelve further random starting structures at each charge that they held lowered the least energy at some Fermi level by over 0.1 eV in 11, in r²SCAN's first supercell. The median of those falls was 0.4 eV (17% of the gap), and the largest 1.9 eV. Counting unstable charges too, 27 of 424 states fell by over 0.1 eV. This record's values include no such further random structures.", "To scale any error here, 0.1 eV is 1.8% of this crystal's gap in HSE06. The tests and other runs of ours that the methods' notes cite mostly used earlier builds of the programs."], "on r²SCAN": ["Aligned by the mean electrostatic potential, HSE06's valence-band top lies 0.65 eV below r²SCAN's, and its conduction-band bottom 0.04 eV above r²SCAN's, whose gap is 4.91 eV with the supercell's settings. Unless it is said below, a deep level stays put while those edges move, so its depth changes by that edge's shift.", "With r²SCAN, VASP also relaxed the states that are stable or nearly so in a larger supercell, of 156 atoms whose images lie 12.3 Å apart, and corrected them likewise. That changed their energies by −0.03 eV at +2, −0.03 eV at +1, +0.16 eV at 0, +0.12 eV at −1, +0.15 eV at −2, +0.14 eV at −3 and +0.27 eV at −4. The results include those changes, while the structures and the relaxation that follows a capture are the first cell's. Any other charge takes the change of the nearest one that was repeated. Counting from the valence-band top, the first cell alone gave (+2/0) at 3.96 eV; (0/−2) at 4.78 eV; (−2/−4) at 5.55 eV.", "The level (+2/0) takes more than one electron at once (negative U), and there the charge +1 lies 0.69 eV higher. The level (0/−2) takes more than one electron at once (negative U), and there the charge −1 lies 0.10 eV higher.", "At a charge of +2, it has 4 N at 1.69 Å, where Al had 4 N at 1.89 Å. At a charge of 0, it has 3 N at 1.77 Å, where Al had 4 N at 1.89 Å (of which 1 N is now 2.84 Å away), and one N atom has moved 0.8 Å away from the defect's site. At a charge of −2, it has 2 N at 1.84 Å, where Al had 4 N at 1.89 Å (of which 2 N are now 2.66 to 2.88 Å away), and lies 0.6 Å off the site, and one N atom has moved 0.8 Å away from the defect's site.", "At a charge of −4 it or the atoms near it can rearrange, but the best such structure that was found misses being stable by 0.03 eV where it comes nearest: it has 1 N at 1.89 Å, where Al had 4 N at 1.89 Å (of which 3 N are now 2.43 to 2.91 Å away), and lies 0.8 Å off the site, and one N atom has moved 0.8 Å away from the defect's site.", "At a charge of −2 the defect can capture a hole from the valence-band top, which frees 4.67 eV. The atoms then move, by 1.6 amu^½ Å in mass-weighted distance, and give 0.85 eV to phonons, so the emission peaks at 3.82 eV. Of that relaxation, 0.22 eV is the correction for the cell's size, mostly for the ions' polarisation beyond it. The motion and its forces are only those within the cell. By the forces that set off that motion, the phonons' mean energy is 70 meV, and so the Huang–Rhys factor is 12. That makes the band 0.57 eV wide at half its height in the cold, and 0.61 eV at 300 K. The two states' parabolas cross 4.3 eV up, which is the classical barrier to capture without light. Any error in HSE06's gap passes into these energies. This capture is at the level (−1/−2), 4.67 eV above the valence-band top and 0.93 eV below the conduction-band bottom. That isn't among the levels above, since the state at a charge of −1 misses being stable by 0.10 eV where it comes nearest. In that state, with one unpaired electron and 74% of the atoms' spin on one P and one N, it has 2 N at 1.78 Å, where Al had 4 N at 1.89 Å (of which 2 N are now 2.50 to 2.71 Å away), and lies 0.5 Å off the site, and one N atom has moved 0.8 Å away from the defect's site. Stiff modes rule the phonons' mean energy, so the Huang–Rhys factor is a lower bound. In our tests of an earlier version of this method in GaN, emission peaks were 0.15 to 0.9 eV too low, or 4 to 26% of its gap.", "N₂ is taken as no richer than at 1000 K and 1 bar, and all else is at 0 K. With the Fermi level less than 2.17 eV above the valence-band top its energy is below zero, so it would form until it had pushed the Fermi level back.", "The size correction reaches 3.5 eV in the first supercell, so the energy at a charge of −3 and −4 is less sure. HSE06 often makes so wide a gap too narrow, by a few tenths of an eV or, in the widest, by over 2 eV, so levels may lie further from one edge or both than is given, and one just inside the true gap may be missed. The edges' error also passes into the formation energies of charged states, and of those with a shallow or localised carrier.", "The chemical potentials rest on energies at 0 K in r²SCAN, by our DFT code, of the elements, the host and any competing phases, each relaxed within its symmetry and searched for lower magnetic states in small cells. Those phases were picked from lists of known and predicted crystals by earlier calculations and learned potentials' estimates, so one may have been missed. Unmeasured cells that seem to be only the host with a little of the guest weren't counted."], "on HSE06": ["Our DFT code then relaxed the perfect cell and seven of the defect's structures in HSE06, on the same lattice. The perfect cell's atoms hardly moved. The valence-band top and the gap of 5.60 eV are HSE06's by our DFT code for the crystal's own cell, whose atoms were relaxed likewise, but on a k-mesh and with its symmetry kept. That hardly changed the gap.", "At each structure's end our DFT code searched for a lower electronic state, with the net spin free. The atoms were held in that search, so it can miss a state that is lower only once they have moved. For the states that count it found none more than 0.03 eV lower.", "With r²SCAN, VASP also relaxed the states that are stable or nearly so in a larger supercell, of 156 atoms whose images lie 12.3 Å apart, and corrected them likewise. That changed their energies by −0.03 eV at +2, −0.03 eV at +1, +0.16 eV at 0, +0.12 eV at −1, +0.15 eV at −2, +0.14 eV at −3 and +0.27 eV at −4. HSE06 wasn't run in that cell, and its energies at those charges are given the same changes. Any other charge takes the change of the nearest one that was repeated.", "As the Fermi level rises through the gap, the defect's charge goes from +2 to 0, then −2, then −4. (+2/0) lies 4.00 eV above the valence-band top and 1.60 eV below the conduction-band bottom. It takes more than one electron at once (negative U), and there the charge +1 lies 0.82 eV higher. (0/−2) lies 4.71 eV above the valence-band top and 0.89 eV below the conduction-band bottom. It takes more than one electron at once (negative U), and there the charge −1 lies 0.21 eV higher. (−2/−4) lies 5.53 eV above the valence-band top and 0.07 eV below the conduction-band bottom. It takes more than one electron at once (negative U), and there the charge −3 lies 0.11 eV higher.", "Counting from the valence-band top, the study from r²SCAN's energies, in the same gap, has (+2/0) at 4.06 eV; (0/−2) at 4.77 eV.", "At a charge of +2, it has 4 N at 1.69 Å, where Al had 4 N at 1.89 Å. At a charge of 0, it has 3 N at 1.77 Å, where Al had 4 N at 1.89 Å (of which 1 N is now 2.82 Å away), and one N atom has moved 0.8 Å away from the defect's site. At a charge of −2, it has 2 N at 1.83 Å, where Al had 4 N at 1.89 Å (of which 2 N are now 2.64 to 2.86 Å away), and lies 0.6 Å off the site, and one N atom has moved 0.8 Å away from the defect's site. At a charge of −4, it has 1 N at 1.89 Å, where Al had 4 N at 1.89 Å (of which 3 N are now 2.43 to 2.90 Å away), and lies 0.8 Å off the site, and one N atom has moved 0.8 Å away from the defect's site.", "The defect's own relaxation in HSE06 gained 0.01 eV at +2, 0.01 eV at +1, 0.02 eV at 0, 0.01 eV at −1, 0.01 eV at −2, 0.01 eV at −3 and 0.00 eV at −4.", "The following capture's numbers are only for information, and aren't settled, since one of its two states isn't counted as stable. At a charge of −2 the defect can capture a hole from the valence-band top, which frees 4.50 eV. The atoms then move, by 1.5 amu^½ Å in mass-weighted distance, and give 0.86 eV to phonons, so the emission peaks at 3.64 eV. Of that relaxation, 0.22 eV is the correction for the cell's size, mostly for the ions' polarisation beyond it. The motion and its forces are only those within the cell. By the forces that set off that motion, the phonons' mean energy is 72 meV, and so the Huang–Rhys factor is 12. That makes the band 0.59 eV wide at half its height in the cold, and 0.62 eV at 300 K. The two states' parabolas cross 3.9 eV up, which is the classical barrier to capture without light. Any error in HSE06's gap passes into these energies. This capture is at the level (−1/−2), 4.50 eV above the valence-band top and 1.10 eV below the conduction-band bottom. That isn't among the levels above, since the state at a charge of −1 misses being stable by 0.21 eV where it comes nearest. In that state, with one unpaired electron and 43% of the atoms' spin on one P, it has 2 N at 1.77 Å, where Al had 4 N at 1.89 Å (of which 2 N are now 2.50 to 2.69 Å away), and lies 0.5 Å off the site, and one N atom has moved 0.8 Å away from the defect's site.", "That near the conduction-band bottom, and at so high a charge, (−2/−4) may not lie in the gap at all, given the error of the correction for the cell's size.", "HSE06 often makes so wide a gap too narrow, by a few tenths of an eV or, in the widest, by over 2 eV, so levels may lie further from one edge or both than is given, and one just inside the true gap may be missed."], "on DD-RSH-CAM": ["Our DFT code then relaxed the perfect cell and seven of the defect's structures in DD-RSH-CAM, on the same lattice. The perfect cell's atoms hardly moved. The valence-band top and the gap of 6.40 eV are DD-RSH-CAM's by our DFT code for the crystal's own cell, whose atoms were relaxed likewise, but on a k-mesh and with its symmetry kept. That hardly changed the gap. DD-RSH-CAM's share of exact exchange falls from 100% at short range to 24% at long range, which is the inverse of the crystal's electronic permittivity, and is half way between at 0.3 Å.", "At each structure's end our DFT code searched for a lower electronic state, with the net spin free. The atoms were held in that search, so it can miss a state that is lower only once they have moved. For the states that count it found none more than 0.03 eV lower.", "With r²SCAN, VASP also relaxed the states that are stable or nearly so in a larger supercell, of 156 atoms whose images lie 12.3 Å apart, and corrected them likewise. That changed their energies by −0.03 eV at +2, −0.03 eV at +1, +0.16 eV at 0, +0.12 eV at −1, +0.15 eV at −2, +0.14 eV at −3 and +0.27 eV at −4. DD-RSH-CAM wasn't run in that cell, and its energies at those charges are given the same changes. Any other charge takes the change of the nearest one that was repeated.", "As the Fermi level rises through the gap, the defect's charge goes from +2 to 0, then −2, then −4. (+2/0) lies 4.65 eV above the valence-band top and 1.75 eV below the conduction-band bottom. It takes more than one electron at once (negative U), and there the charge +1 lies 0.84 eV higher. (0/−2) lies 5.33 eV above the valence-band top and 1.07 eV below the conduction-band bottom. It takes more than one electron at once (negative U), and there the charge −1 lies 0.21 eV higher. (−2/−4) lies 6.14 eV above the valence-band top and 0.25 eV below the conduction-band bottom. It takes more than one electron at once, but there the charge −3 lies 0.10 eV higher, so near that a negative U isn't shown.", "Counting from the valence-band top, the study from r²SCAN's energies, in HSE06's gap of 5.6 eV, has (+2/0) at 4.06 eV; (0/−2) at 4.77 eV. That puts (+2/0) 1.54 eV and (0/−2) 0.82 eV below HSE06's conduction-band bottom.", "At a charge of +2, it has 4 N at 1.68 Å, where Al had 4 N at 1.89 Å. At a charge of 0, it has 3 N at 1.76 Å, where Al had 4 N at 1.89 Å (of which 1 N is now 2.84 Å away), and one N atom has moved 0.9 Å away from the defect's site. At a charge of −2, it has 2 N at 1.82 Å, where Al had 4 N at 1.89 Å (of which 2 N are now 2.66 to 2.88 Å away), and lies 0.6 Å off the site, and one N atom has moved 0.8 Å away from the defect's site. At a charge of −4, it has 1 N at 1.88 Å, where Al had 4 N at 1.89 Å (of which 3 N are now 2.45 to 2.92 Å away), and lies 0.8 Å off the site, and one N atom has moved 0.8 Å away from the defect's site.", "The defect's own relaxation in DD-RSH-CAM gained 0.01 eV at +2, 0.01 eV at +1, 0.02 eV at 0, 0.02 eV at −1, 0.01 eV at −2, 0.02 eV at −3 and 0.01 eV at −4.", "The following capture's numbers are only for information, and aren't settled, since one of its two states isn't counted as stable. At a charge of −2 the defect can capture a hole from the valence-band top, which frees 5.12 eV. The atoms then move, by 1.5 amu^½ Å in mass-weighted distance, and give 0.88 eV to phonons, so the emission peaks at 4.23 eV. Of that relaxation, 0.22 eV is the correction for the cell's size, mostly for the ions' polarisation beyond it. The motion and its forces are only those within the cell. By the forces that set off that motion, the phonons' mean energy is 74 meV, and so the Huang–Rhys factor is 12. That makes the band 0.60 eV wide at half its height in the cold, and 0.64 eV at 300 K. The two states' parabolas cross 5.1 eV up, which is the classical barrier to capture without light. Any error in DD-RSH-CAM's gap passes into these energies. This capture is at the level (−1/−2), 5.12 eV above the valence-band top and 1.28 eV below the conduction-band bottom. That isn't among the levels above, since the state at a charge of −1 misses being stable by 0.21 eV where it comes nearest. In that state, with one unpaired electron and 43% of the atoms' spin on one P, it has 2 N at 1.76 Å, where Al had 4 N at 1.89 Å (of which 2 N are now 2.53 to 2.71 Å away), and lies 0.5 Å off the site, and one N atom has moved 0.8 Å away from the defect's site.", "That near the conduction-band bottom, and at so high a charge, (−2/−4) may not lie in the gap at all, given the error of the correction for the cell's size."]}, "run_times": ["HSE06 single point, with a search for lower states, in our DFT code (64 atoms): 76 s on 8 vCPUs (AMD EPYC).", "HSE06 relaxation, with a search for lower states, in our DFT code, 8 runs (64 atoms): 37 to 422 s each on 8 vCPUs (AMD EPYC, Intel Xeon).", "HSE06 band edges of the host in our DFT code, 2 runs (4 atoms): 5 to 7 s each on 16 vCPUs (AMD EPYC, Intel Xeon).", "HSE06 relaxation of the host's own cell in our DFT code (4 atoms): 16 s on 8 vCPUs (Intel Xeon).", "DD-RSH-CAM single point, with a search for lower states, in our DFT code (64 atoms): 127 s on 8 vCPUs (AMD EPYC).", "DD-RSH-CAM relaxation, with a search for lower states, in our DFT code, 8 runs (64 atoms): 60 to 526 s each on 8 vCPUs (AMD EPYC, Intel Xeon).", "DD-RSH-CAM band edges of the host in our DFT code (4 atoms): 6 s on 16 vCPUs (AMD EPYC).", "DD-RSH-CAM relaxation of the host's own cell in our DFT code (4 atoms): 20 s on 8 vCPUs (Intel Xeon).", "HSE06 single point, with a search for lower states, in our DFT code (64 atoms): 11 s on one H200.", "DD-RSH-CAM single point, with a search for lower states, in our DFT code (64 atoms): 15 s on one H200.", "HSE06 single point of a reference in our DFT code, 2 runs (1 to 4 atoms): 12 to 54 s each on 8 vCPUs (AMD EPYC, Intel Xeon).", "r²SCAN single point, with a search for lower states, in our DFT code, 4 runs (64 atoms): 19 to 32 s each on 8 vCPUs (AMD EPYC).", "r²SCAN single point of a reference in our DFT code, 2 runs (1 to 4 atoms): 3 to 4 s each on 8 vCPUs (AMD EPYC).", "G₀W₀ of the host in our DFT code (4 atoms): 4 s on 16 vCPUs (AMD EPYC).", "G₀W₀ of a doped supercell in our DFT code, 2 runs (64 atoms): 44 to 65 s each on 16 vCPUs (AMD EPYC)."]}